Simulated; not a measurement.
{"formula": "CsTlMoCl6", "space_group": "P312", "property": "effective masses", "method": {"name": "r²SCAN+U+rVV10 without spin–orbit coupling or phonons, as the bare bands' conductivity masses, averaged over each edge's carriers at 300 K", "program": "The DFT code and BoltzTraP2 26.3.1"}, "notes": ["A carrier's mass is the harmonic mean over directions.", "The distance to the next band is the least at one k-point, among the states within 0.1 eV of the edge.", "Spin–orbit coupling on its heavy atoms can change the masses markedly.", "The moments are held in their order, which a real crystal may have lost at 300 K. Another order, even of nearly the same energy, can halve or double a heavy mass.", "Values are capped at 50 mₑ. A heavier mass is only rough, and the interpolation's noise can make it far too light.", "These masses can depend strongly on the U, and with the same U two codes differed by a quarter in one of our tests. Real carriers in such a crystal may hop as small polarons, which are left out.", "The remaining notes are on the crystal's structure and ground state.", "r²SCAN+U+rVV10 can choose the wrong magnetic order, or give one to a crystal that really has none."], "caution": "Some of these results are doubtful; see the notes after them.", "values": {"electron_mass_mₑ": 5.5, "electron_masses_by_direction_mₑ": {"in the ab plane": 3.8, "along c": "over 50"}, "electron_density_of_states_mass_mₑ": 6.8, "effective_density_of_conduction_states_at_300_K_per_cm3": 4.4e+20, "distance_to_the_next_conduction_band_of_its_spin_eV": 1.38, "hole_mass_mₑ": 2.2, "hole_masses_by_direction_mₑ": {"in the ab plane": 1.5, "along c": "over 50"}, "hole_density_of_states_mass_mₑ": 4.7, "effective_density_of_valence_states_at_300_K_per_cm3": 2.5e+20, "distance_to_the_next_valence_band_of_its_spin_eV": 0.5}, "structure": {"cell": {"a": 7.532, "c": 6.469}, "sites": [["Cs", "1a", 0, 0, 0], ["Tl", "1d", "1/3", "2/3", 0.5], ["Mo", "1f", "2/3", "1/3", 0.5], ["Cl", "6l", 0.4109, 0.0708, 0.7163]], "relaxed_in": "r²SCAN+U+rVV10 (U = 2.7 eV on Mo)", "starting_structure": "a calculated one from the Alexandria database"}, "ground_state": {"method": "r²SCAN+U+rVV10", "program": "dft", "energy_above_hull_meV_per_atom": 115, "magnetic_order": "antiferromagnetic", "kind_of_order_is_decided_in_this_method": false}, "notes_on_the_results": {"notes": ["Electrons: 3.77 mₑ in the ab plane and 77 along c, with a harmonic mean of 5.52. Their density-of-states mass, with all bands and valleys, is 6.80 mₑ. At the edge's own wavevector, the next band of its spin lies 1.45 eV higher. Among the states within 0.1 eV of the edge, that vertical distance falls to about 1.38 eV.", "Holes: 1.47 mₑ in the ab plane and 1600 along c, with a harmonic mean of 2.20. Their density-of-states mass, with all bands and valleys, is 4.66 mₑ. At the edge's own wavevector, the next band of its spin lies 0.62 eV lower. Among the states within 0.1 eV of the edge, that vertical distance falls to about 0.50 eV.", "The magnetic cell is twice as large as the crystal's primitive cell. That folds the bands, so the next band can be the same one, brought from another wavevector.", "The remaining notes are on the crystal's structure and ground state.", "The magnetic order is undecided, since the lowest states are too close to rank with confidence.", "The gap depends on the order: in r²SCAN+U+rVV10 and on the same k-points, another state, with a net moment of 2.0 μB per formula unit, has a gap that is 0.14 eV narrower.", "The gap in r²SCAN+U+rVV10 may be too narrow, but a U on Mo or W can also open a gap in a crystal that is really a metal."], "on_the_method": {"known_error": "We have no test on magnets or on bands as narrow as its electrons', whose masses depend strongly on the functional and the U, and whose real carriers often hop as small polarons."}}, "run_times": {"this_property": ["r²SCAN+U+rVV10 single point with band energies, 6 runs (18 atoms, 75 k-points, spin-polarised): from 21 s (bands at 2 k-points) to 4.1 min (bands at 320 k-points) on 16 vCPUs (Intel Xeon), summing to 11 min.", "BoltzTraP2, band interpolation and Boltzmann transport (18 atoms, 4 bands, 259 irreducible k-points): 2 s on 4 vCPUs (AMD EPYC).", "Together these used 3.1 vCPU-hours."]}}